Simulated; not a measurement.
{"formula": "TiMnCo2Rh2Al2", "space_group": "P-4m2", "property": "plasma frequency and Fermi velocity", "method": {"name": "r²SCAN", "program": "The DFT code and BoltzTraP2 26.3.1", "known_error": "In our tests on 28 metals, its plasma frequencies missed the measured ones by 13% in the median and were mostly too high, most of all in the magnets Fe and FeSn, at 1.7 and 2.6 times the measured."}, "notes": ["BoltzTraP2 interpolated the bands from 468 irreducible k-points. The sums over the Fermi surface are at 300 K, without spin–orbit coupling. The plasma frequency is Drude's, unscreened. All electrons are taken to have one mean free path λ, which isn't calculated. Correlations that make electrons heavier are left out.", "These are the figures of the magnetic order that is given, and can change much with that order.", "The remaining notes are on the crystal's structure and ground state.", "r²SCAN puts the magnetic metals Cr, Fe and Co too low in energy beside many of their compounds, so one that has been made can seem unstable, most of all where that element is among its competing phases.", "r²SCAN can give a metal moments that are too large, or that the real one lacks, and can choose the wrong order."], "structure": {"cell": {"a": 4.153, "c": 6.002}, "sites": [["Ti", "1a", 0, 0, 0], ["Mn", "1c", 0.5, 0.5, 0.5], ["Co", "2g", 0, 0.5, 0.2507], ["Rh", "2g", 0, 0.5, 0.7514], ["Al", "1b", 0.5, 0.5, 0], ["Al", "1d", 0, 0, 0.5]], "relaxed_in": "r²SCAN", "starting_structure": "a calculated one from the Open Quantum Materials Database"}, "values": {"plasma_frequency_eV": 2.26, "rms_fermi_velocity_1e5_m_per_s": 3.87, "resistivity_times_mean_free_path_1e-16_ohm_m2": 39.9, "lowest_plasma_frequency_eV": 1.55, "highest_plasma_frequency_eV": 2.55, "resistivity_times_mean_free_path_along_best_axis_1e-16_ohm_m2": 32.2, "resistivity_times_mean_free_path_along_worst_axis_1e-16_ohm_m2": 76.2, "spin_polarisation_of_current_percent": 98}, "ground_state": {"method": "r²SCAN", "program": "dft", "energy_above_hull_meV_per_atom": 33, "magnetic_order": "ferromagnetic"}, "notes_on_the_results": {"notes": ["The plasma frequency is 2.55 eV in the ab plane and 1.55 along c, with a root mean square of 2.26.", "The resistivity times λ is 32.2 × 10⁻¹⁶ Ω m² in the ab plane and 76.2 along c, with a harmonic mean of 39.9.", "The mean plasma frequency is 2.26 eV for the majority spin and 0.20 eV for the minority spin, which add in squares. In these sums the two spins have 0.16 and 0.01 states per eV and atom, with root-mean-square velocities of 3.95 and 1.51 × 10⁵ m/s. With one relaxation time, the current's spin polarisation is 98%, in favour of the majority spin."]}, "run_times": {"this_property": ["r²SCAN single point with band energies, 5 runs (8 atoms, 864 k-points, spin-polarised): from 19 s (bands at 189 k-points) to 57 s (bands at 468 k-points) on 16 vCPUs (Intel Xeon), summing to 3.7 min.", "BoltzTraP2, band interpolation and Boltzmann transport, 3 runs (8 atoms, 8 bands): from 4 s (84 irreducible k-points) to 6 s (468 irreducible k-points) on 4 vCPUs (AMD EPYC), summing to 15 s.", "Together these used 60 vCPU-minutes."]}}